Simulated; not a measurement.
{"formula": "Ni5Pd", "space_group": "Pmmn", "property": "plasma frequency and Fermi velocity", "method": {"name": "r²SCAN", "program": "The DFT code and BoltzTraP2 26.3.1", "known_error": "In our tests on 28 metals, its plasma frequencies missed the measured ones by 13% in the median and were mostly too high, most of all in the magnets Fe and FeSn, at 1.7 and 2.6 times the measured."}, "notes": ["The sums over the Fermi surface are at 300 K, without spin–orbit coupling. The plasma frequency is Drude's, unscreened. All electrons are taken to have one mean free path λ, which isn't calculated. Correlations that make electrons heavier are left out.", "These are the figures of the magnetic order that is given, and can change much with that order.", "The remaining notes are on the crystal's structure and ground state.", "r²SCAN can give a metal moments that are too large, or that the real one lacks, and can choose the wrong order."], "caution": "Some of these results are doubtful; see the notes after them.", "values": {"plasma_frequency_eV": 6.14, "rms_fermi_velocity_1e5_m_per_s": 3.72, "resistivity_times_mean_free_path_1e-16_ohm_m2": 6.46, "lowest_plasma_frequency_eV": 5.76, "highest_plasma_frequency_eV": 6.33, "resistivity_times_mean_free_path_along_best_axis_1e-16_ohm_m2": 6.33, "resistivity_times_mean_free_path_along_worst_axis_1e-16_ohm_m2": 6.67, "spin_polarisation_of_current_percent": 31}, "structure": {"origin_choice": 2, "cell": {"a": 3.545, "b": 7.578, "c": 5.07}, "sites": [["Ni", "2a", 0.25, 0.25, 0.1237], ["Ni", "4e", 0.25, 0.5776, 0.118], ["Ni", "4e", 0.25, 0.5839, 0.6352], ["Pd", "2a", 0.25, 0.25, 0.6252]], "relaxed_in": "r²SCAN", "starting_structure": "a calculated one from the Alexandria database"}, "ground_state": {"method": "r²SCAN", "program": "dft", "energy_above_hull_meV_per_atom": 36, "magnetic_order": "ferromagnetic"}, "notes_on_the_results": {"notes": ["The plasma frequency is 6.33 eV along b, 6.33 along c and 5.76 along a, with a root mean square of 6.14.", "The resistivity times λ is 6.33 × 10⁻¹⁶ Ω m² along c, 6.39 along b and 6.67 along a, with a harmonic mean of 6.46.", "The mean plasma frequency is 4.97 eV for the majority spin and 3.61 eV for the minority spin, which add in squares. In these sums the two spins have 0.13 and 1.06 states per eV and atom, with root-mean-square velocities of 9.05 and 2.31 × 10⁵ m/s. With one relaxation time, the current's spin polarisation is 31%, in favour of the majority spin.", "A check of the slopes at some points suggests that the interpolation makes the plasma frequency about 5% too low."]}, "run_times": {"this_property": ["r²SCAN single point with band energies, 71 runs (12 atoms, 660 k-points, spin-polarised): from 30 s to 69 s (both of those: bands at 315 k-points) on 16 vCPUs (AMD EPYC), summing to 54 min.", "BoltzTraP2, band interpolation and Boltzmann transport, 4 runs (12 atoms): from 55 s (27 bands, 108 irreducible k-points) to 1.7 min (30 bands, 1,682 irreducible k-points) on 4 vCPUs (AMD EPYC), summing to 4.9 min.", "BoltzTraP2, band interpolation and Boltzmann transport, 2 runs (12 atoms, 30 bands): 2.7 min (4,617 irreducible k-points) and 9.5 min (12,597 irreducible k-points) on 32 vCPUs (AMD EPYC).", "Together these used 21 vCPU-hours."]}}